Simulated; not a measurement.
{"material": "C2/m Ni₃Sn₄(001) on Pm-3m Ti₃AlC(100)", "family": "joints between two conductors", "design": {"substrate": "Ti3AlC", "film": "Ni3Sn4", "fit": 1}, "method": "One abrupt interface between two stoichiometric slabs in vacuum, at 0 K, with the film strained to the substrate. Indices are on the axes of each space group's standard setting. Each crystal was relaxed beforehand in r²SCAN+rVV10 in VASP. The learned potential PET-MAD ranked its faces and endings, and with D3 chose the arrangement, and but for magnetic metals and some other magnets set the film's thinning and inner displacements and each slab's far face, which DFT holds as they are. r²SCAN+rVV10 in our DFT code (PAW, 480 eV, dipole correction) relaxed up to 6 Å on each side of the interface, and the same atoms of each slab alone, for up to three pairs of endings. The values are those of the pair with the highest work of separation less the cost of its two cuts, which is the potential's less what the bare slabs gain in DFT.", "check_against_measurements": {"summary": "The works were compared with published values for 30 pairs. The 6 pairs of solid elements, whose values rest on estimated surface energies, were 0.27 J/m² off (root mean square), but the 24 of a metal on a carbide, nitride or boride, mostly measured as liquid drops and then raised by 28% (the median by which the solid metals' calculated surface energies exceed their liquids' measured surface tensions), were 1.3 J/m² too high on average, and their differences hardly beat predicting none (1.15 against 1.26 J/m²). The work functions of 41 faces, nearly all of elements, were 0.31 eV off, and 0.11 eV too low on average. Works between other compounds, and the distance, are unchecked. About a fifth of the library was added after this comparison: most of its magnets, ordered alloys and semimetals, every crystal of over 24 atoms, and those with Pr, Nd or a noble gas.", "properties": {"work of separation": {"bar": "missed, with an error in a change of 1.18 J/m², against a bar of 0.45 and 1.44 for predicting no change", "least_change_taken_as_resolved": "1.45 J/m²"}, "contact potential": {"bar": "missed, with an error in a change of 0.41 eV, against a bar of 0.30 and 0.82 for predicting no change", "least_change_taken_as_resolved": "0.45 eV"}}}, "warnings": ["Nothing tests how far the two crystals would react in time, or whether this interface could be grown. Other faces, endings or oxygen contents can give very different values."], "substrate": {"formula": "Ti3AlC", "space_group": "Pm-3m", "lattice_lengths_A": [4.163, 4.163, 4.163], "face": "(100)", "cells_in_the_ending": 1, "outer_planes_before_relaxing": "Ti₂C, TiAl at 2.1 Å", "on_the_relaxed_bare_face": "each element's outermost atom lies at a depth of 0.0 Å for C, 0.3 Å for Ti and 2.2 Å for Al", "bare_work_function_eV": 4.4}, "film": {"formula": "Ni3Sn4", "space_group": "C2/m", "lattice_lengths_A": [12.135, 4.041, 5.201], "face": "(001)", "cells_in_the_ending": 1, "outer_planes_before_relaxing": "NiSn, Sn at 0.7 Å, Ni at 1.7 Å, Sn at 2.6 Å", "on_the_relaxed_bare_face": "each element's outermost atom lies at a depth of 0.0 Å for Sn and 0.0 Å for Ni", "note": "The lattice lengths are the unstrained crystal's, and the bare levels the strained film's.", "bare_work_function_eV": 4.39}, "fit": "2 cells of Ni₃Sn₄(001) on 3 of Ti₃AlC(100), with [010] along [010], in 52.0 Å² and 87 atoms; the film is strained by +3.0% and +2.9% in the plane and −2.1% along its normal", "values": {"work_of_separation_J_per_m2": 3.22, "shortest_distance_across_A": 1.91, "contact_potential_eV": -0.02}, "standard_errors": {"work_of_separation_J_per_m2": 0.02, "contact_potential_eV": 0.31, "shortest_distance_across_A": 0.33}, "definitions": {"work_of_separation_J_per_m2": "The energy to part the interface into two relaxed slabs, with the film still strained.", "shortest_distance_across_A": "The shortest distance between an atom of the substrate and one of the film.", "contact_potential_eV": "The film's work function less the substrate's, on the bare faces that join.", "standard_errors": "Rough allowances for tied endings, a field in a slab, charge in r²SCAN's bands or a semimetal's gap on the k-mesh. They aren't statistical, and leave out the method's own error."}, "search": ["the learned potential PET-MAD, with D3's dispersion, relaxed 32 placings of 2 pairs of endings, and has a work of separation of 3.45 J/m² for this one", "Ti₃AlC ends, before relaxing and in one cell of its face, in Ti₂C, TiAl at 2.1 Å", "Ni₃Sn₄ ends, before relaxing and in one cell of its face, in NiSn, Sn at 0.7 Å, Ni at 1.7 Å, Sn at 2.6 Å"], "other_endings": ["in the same DFT with Ti₃AlC ending in TiAl, Ti₂C at 2.1 Å, which ranks 0.04 J/m² behind: contact potential +0.60 eV and work of separation 3.18 J/m², with a bare work function of 3.78 eV for Ti₃AlC and Ni–Ti nearest across (its joined cell's furthest atom, of Sn, moved 0.25 Å)", "another pair of endings ties with the first, in this ranking or in the potential's alone, so its values could have come first"], "bonding": "shortest distance across 1.91 Å (Ni–C, the film's atom first); contacts within 1.17 times their covalent radii and 0.7 Å of both atoms' shortest: Ni–C 1.9 per nm² at 1.91 Å, Sn–C 3.8 per nm² at 2.30–2.50 Å, Ni–Ti 11.5 per nm² at 2.53–3.30 Å, Sn–Ti 26.9 per nm² at 2.79–3.19 Å", "structure": {"cell_A": [[4.163, 0.0, 0.0], [0.0, 12.489, 0.0], [0.0, 0.0, 38.4]], "symbols": "Ti Al Ti Ti C Ti Al Ti Ti C Ti Al Ti Ti C Ti Al Ti Ti C Ti Al Ti Ti C Ti Al Ti Ti C Ti Al Ti Ti C Ti Al Ti Ti C Ti Al Ti Ti C Ni Sn Sn Ni Sn Sn Ni Ni Sn Sn Ni Sn Sn Ni Ni Sn Sn Ni Sn Sn Ni Ni Sn Sn Ni Sn Sn Ni Ni Sn Sn Ni Sn Sn Ni Ni Sn Sn Ni Sn Sn Ni", "substrate_atoms": 45, "positions_from_the_learned_potential_A": [[2.08, 2.08, 6.69], [0.0, 0.0, 6.77], [0.0, 2.08, 8.71], [2.08, 12.49, 8.71], [2.08, 2.08, 8.7], [2.08, 2.08, 10.78], [0.0, 0.0, 10.79], [4.16, 2.06, 12.83], [2.09, 0.0, 12.82], [2.08, 2.08, 12.85], [2.08, 2.04, 14.89], [4.16, 0.01, 14.95], [4.16, 2.14, 17.1], [2.08, 0.02, 17.1], [2.08, 2.07, 16.97], [2.08, 6.25, 6.69], [0.0, 4.17, 6.77], [0.0, 6.24, 8.71], [2.08, 4.16, 8.71], [2.08, 6.24, 8.7], [2.08, 6.25, 10.78], [0.0, 4.17, 10.79], [4.16, 6.26, 12.83], [2.08, 4.17, 12.88], [2.08, 6.25, 12.85], [2.08, 6.29, 14.9], [4.16, 4.18, 14.94], [4.16, 6.27, 17.15], [2.08, 4.15, 16.89], [2.08, 6.3, 16.99], [2.08, 10.41, 6.69], [0.0, 8.33, 6.77], [0.0, 10.41, 8.71], [2.08, 8.33, 8.71], [2.08, 10.41, 8.7], [2.08, 10.41, 10.78], [0.0, 8.33, 10.79], [0.0, 10.41, 12.85], [2.08, 8.33, 12.83], [2.08, 10.41, 12.85], [2.08, 10.41, 14.89], [4.16, 8.32, 14.94], [4.16, 10.34, 16.93], [2.08, 8.36, 17.07], [2.07, 10.43, 16.93], [4.15, 5.84, 31.66], [2.07, 4.3, 31.71], [4.15, 1.23, 31.29], [4.16, 3.6, 30.3], [4.15, 6.06, 29.25], [2.07, 3.11, 28.76], [4.16, 1.43, 28.59], [2.07, 1.02, 26.99], [2.08, 5.52, 26.87], [4.16, 2.61, 26.26], [4.16, 4.99, 25.34], [2.07, 1.14, 24.4], [2.08, 4.47, 23.79], [4.16, 2.73, 23.68], [2.08, 2.33, 22.06], [4.16, 0.62, 22.01], [4.16, 3.93, 21.41], [4.16, 6.36, 20.48], [2.07, 2.49, 19.41], [2.08, 5.74, 19.21], [4.16, 4.11, 18.82], [2.07, 12.09, 31.66], [4.15, 10.54, 31.71], [2.07, 7.47, 31.29], [2.07, 9.85, 30.3], [2.07, 12.3, 29.25], [4.15, 9.36, 28.76], [2.07, 7.67, 28.59], [4.16, 7.26, 26.99], [4.16, 11.76, 26.87], [2.07, 8.86, 26.26], [2.08, 11.24, 25.34], [4.16, 7.38, 24.4], [4.16, 10.72, 23.79], [2.07, 8.98, 23.68], [4.16, 8.59, 22.01], [2.07, 6.89, 22.04], [2.08, 10.17, 21.38], [2.07, 0.12, 20.46], [4.15, 8.68, 19.34], [4.15, 12.22, 19.06], [2.07, 10.41, 18.85]], "relaxed_positions_A": [[2.08, 2.08, 6.69], [0.0, 0.0, 6.77], [0.0, 2.08, 8.71], [2.08, 12.49, 8.71], [2.08, 2.08, 8.7], [2.08, 2.08, 10.78], [0.0, 0.0, 10.79], [4.16, 2.07, 12.83], [2.08, 0.0, 12.83], [2.08, 2.09, 12.86], [2.08, 2.06, 14.93], [4.16, 0.01, 14.94], [4.16, 2.16, 17.19], [2.08, 0.03, 17.2], [2.08, 2.07, 17.0], [2.08, 6.25, 6.69], [0.0, 4.17, 6.77], [0.0, 6.24, 8.71], [2.08, 4.16, 8.71], [2.08, 6.24, 8.7], [2.08, 6.25, 10.78], [0.0, 4.17, 10.79], [4.16, 6.25, 12.84], [2.08, 4.17, 12.88], [2.08, 6.25, 12.86], [2.08, 6.27, 14.94], [4.16, 4.17, 14.94], [4.16, 6.3, 17.24], [2.08, 4.15, 17.0], [2.08, 6.29, 17.02], [2.08, 10.41, 6.69], [0.0, 8.33, 6.77], [0.0, 10.41, 8.71], [2.08, 8.33, 8.71], [2.08, 10.41, 8.7], [2.08, 10.41, 10.78], [0.0, 8.33, 10.79], [0.0, 10.42, 12.85], [2.08, 8.33, 12.84], [2.08, 10.41, 12.85], [2.08, 10.42, 14.92], [4.16, 8.31, 14.95], [4.16, 10.31, 17.01], [2.08, 8.35, 17.14], [2.08, 10.43, 16.97], [4.16, 5.83, 31.74], [2.08, 4.28, 31.78], [4.16, 1.22, 31.36], [4.16, 3.59, 30.37], [4.16, 6.04, 29.32], [2.08, 3.1, 28.83], [4.16, 1.42, 28.66], [2.08, 1.0, 27.06], [2.08, 5.51, 26.95], [4.16, 2.6, 26.34], [4.16, 4.98, 25.41], [2.08, 1.12, 24.48], [2.08, 4.46, 23.87], [4.16, 2.72, 23.75], [2.08, 2.31, 22.12], [4.16, 0.58, 22.08], [4.16, 3.89, 21.45], [4.16, 6.34, 20.53], [2.08, 2.47, 19.46], [2.08, 5.78, 19.26], [4.16, 4.11, 18.8], [2.07, 12.07, 31.74], [4.16, 10.53, 31.78], [2.07, 7.46, 31.36], [2.08, 9.84, 30.37], [2.08, 12.29, 29.32], [4.16, 9.34, 28.83], [2.08, 7.66, 28.66], [4.16, 7.25, 27.06], [4.16, 11.75, 26.95], [2.08, 8.84, 26.34], [2.08, 11.23, 25.41], [4.16, 7.37, 24.48], [4.16, 10.71, 23.87], [2.08, 8.96, 23.75], [4.16, 8.55, 22.08], [2.08, 6.86, 22.13], [2.08, 10.14, 21.43], [2.08, 0.11, 20.5], [4.16, 8.65, 19.39], [4.16, 12.28, 19.07], [2.08, 10.39, 18.88]], "largest_force_eV_per_A": 0.043}, "run_times": ["structure search with the learned potential PET-MAD and D3 (87 atoms): 165 s on 16 vCPUs (AMD EPYC).", "r²SCAN+rVV10 relaxation of a slab in our DFT code, 5 runs (42 to 87 atoms): 48 to 184 s each on 16 vCPUs (AMD EPYC, Intel Xeon).", "r²SCAN+rVV10 single point of a slab in our DFT code, 5 runs (42 to 87 atoms): 45 to 297 s each on 16 vCPUs (AMD EPYC, Intel Xeon)."]}